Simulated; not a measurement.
{"formula": "SrLa3Au2", "space_group": "Pmc2_1", "property": "Mössbauer parameters", "of": {"nucleus": "197Au"}, "method": {"name": "r²SCAN", "program": "dft", "known_error": "Those of linear gold(I) were 11 to 38% too small, and those of square-planar gold(III) up to 1.9 mm/s off, most of all where the measured one is near zero."}, "notes": ["Spin–orbit coupling is left out, which can move the gradients at and beside Au. In our tests it moved some heavy elements' by next to nothing, and Bi's in Bi₂Se₃ by over half.", "The line was fitted to shifts from −1.47 to +2.45 mm/s, so one outside that range may be further off."], "values": {"sites": {"Au1": {"isomer_shift_mm_per_s": null, "quadrupole_splitting_mm_per_s": -0.95, "Vzz_1e21_V_per_m2": -8.29, "asymmetry": 0.7, "Vzz_axis": "along a"}, "Au2": {"isomer_shift_mm_per_s": null, "quadrupole_splitting_mm_per_s": -1.74, "Vzz_1e21_V_per_m2": -16.0, "asymmetry": 0.42, "Vzz_axis": "along a"}}}, "structure": {"cell": {"a": 5.195, "b": 9.327, "c": 7.769}, "sites": [["Sr", "2a", 0, 0.0728, 0], ["La", "2a", 0, 0.3446, 0.3586], ["La", "2b", 0.5, 0.1711, 0.6575], ["La", "2b", 0.5, 0.4157, 0.0187], ["Au", "2a", 0, 0.3433, 0.7523], ["Au", "2b", 0.5, 0.1537, 0.2677]], "relaxed_in": "r²SCAN", "starting_structure": "a calculated one from the Alexandria database"}, "ground_state": {"method": "r²SCAN", "program": "dft", "energy_above_hull_meV_per_atom": 27, "magnetic_order": "none"}, "notes_on_the_results": {"notes": ["The parameters are for atoms at rest. Velocities are for the γ ray of 77.3 keV. The splitting has the sign of eQVzz, for the ground level's tabulated quadrupole moment Q of +547 mb (Stone, IAEA, INDC(NDS)-0833, 2021). A site's number counts its element's sites in the structure's order.", "At Au1 the isomer shift comes out as +6.65 mm/s.", "At Au2 the isomer shift comes out as +6.75 mm/s.", "By Löwdin's projections in the DFT code, Au1's d orbitals hold 9.52 electrons, and dxy + dx²−y² − (dxz + dyz)/2 − dz² is +0.01, with z along the axis of Vzz; Au2's d orbitals hold 9.54 electrons, and dxy + dx²−y² − (dxz + dyz)/2 − dz² is −0.01, with z along the axis of Vzz. These counts move charge from anions to cations, so they compare only between sites with like neighbours, and to about 0.03 electron. A positive imbalance makes Vzz more positive, but uneven p orbitals, which aren't counted, often outweigh it.", "The isomer shift is against a source in Pt, from the density at the nucleus by a straight line that is fitted to the measured shifts of 12 sites. It misses those by nearly a fifth of their range, so the shift isn't given as a value."]}, "run_times": {"this_property": ["r²SCAN single point with electric field gradients (12 atoms, 480 k-points): 4.8 min on 4 vCPUs (Intel Xeon).", "r²SCAN single point with electric field gradients on a coarser k-mesh as a check (12 atoms, 240 k-points): 68 s on 4 vCPUs (Intel Xeon).", "r²SCAN single point (12 atoms, 240 k-points): 34 s on 16 vCPUs (AMD EPYC).", "Together these used 33 vCPU-minutes."]}}